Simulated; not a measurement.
{"fragment": "AlBrCl", "formula": "AlBrCl", "face": "γ-TiAl(110)", "about": "Part of a network of reactions for the thermal atomic layer deposition of TiAl on itself. The slab was cut from the crystal at rev-vdW-DF2's lattice (a = 2.808, c = 4.064 Å), and is 8.4 Å thick, with its lowest 57% of atoms held and Al outermost. Its indices are those of the usual four-atom cell, whose a is √2 times that one. In rev-vdW-DF2 it had the lowest surface energy, by only 1 to 3%, of 8 endings of 5 low-index faces that aren't polar, each in its smallest cell, at chemical potentials midway between those of the film's equilibria with its two neighbouring solids. In rev-vdW-DF2's tests of this slab with Cl, CO and an adatom, a finer k-mesh than the energies' moved an energy of adsorption by up to 0.02 eV (1.3%), a wider cell (where the site was the same) by 0.02 eV (1.4%), and more held layers by 0.09 eV (6.0%), where the percentages are of those energies' mean size. The film is taken to be this form of the crystal, though it may grow in another, or be amorphous. The clean slab has no moment in rev-vdW-DF2, but r²SCAN+rVV10 has a magnetic state that is 5 meV an atom lower, which isn't used.", "method": "Plane-wave PAW DFT. rev-vdW-DF2 made the structures and vibrations, from starts that learned potentials proposed, and r²SCAN+rVV10, optB88-vdW and RPBE are single points on those structures. optB88-vdW is close kin to rev-vdW-DF2, so their agreement shows little, and RPBE has no dispersion, so it binds large fragments too weakly. A star marks what is adsorbed. Each fragment is alone in its cell on a clean face, where a film that grows is crowded and rough. Energies are electronic, with no zero-point energy unless they say so. The slab is Al48Ti36, with its lowest 48 atoms held, in a cell of 1.37 nm² by 25 Å, with a dipole correction. Its k-mesh is 2×2 shifted for structures and 3×3 for energies, which are extrapolated from a Gaussian smearing of 0.2 eV. Each energy had a search for lower electronic states. rev-vdW-DF2's also tested for a magnet, and the other methods have spin only where it found one. Free molecules and solids were relaxed in rev-vdW-DF2 too, in cells and meshes of their own, and each method has one cutoff for them and the slab. Atoms count as bonded within 1.22 times the sum of their covalent radii plus 0.1 Å, and hollows of different stacking aren't told apart. Wavenumbers are with the slab held still, so by the reduced mass the stretch of a bond to one of its atoms is too low, by up to about half where that atom is much the lighter.", "search": "The learned potential PET-MAD relaxed 112 starts, which were made by docking it at random sites. It then tried 64 changes to the lowest. Another learned potential relaxed 144 more starts. DFT relaxed 4 of the proposed structures.", "known_errors": ["Against 9 binding energies of H, O and small molecules on Ru, Rh and Ir, derived from measurements, the mean absolute error was 0.33 eV (29% of the mean size) in rev-vdW-DF2, 0.49 (43%) in r²SCAN+rVV10, 0.33 (29%) in optB88-vdW and 0.29 (25%) in RPBE. In rev-vdW-DF2, all of them were too strong. RPBE's error is mostly that of NH₃ and two alkanes, which it binds too weakly or not at all. In rev-vdW-DF2, 7 differences between them of over 0.2 eV (0.61 on average) were 25% off, and 100% had the right sign. So rev-vdW-DF2 missed our pass mark (0.2 eV and 25%, with differences under 50% off and 85% right in sign). Trends between faces are barely tested. No measured case had a halogen, a precursor or a large ligand, or was on Mo or a compound.", "In all 26 whole reactions that were checked against tabulated enthalpies (of metal halides, carbonyls and RuO₄), all four methods put the way from the gaseous precursor to the film too far uphill, by a mean 1.6 to 1.9 eV a molecule (47% to 57% of the mean size). Their spread doesn't show this error, and how it's shared among the steps is unknown.", "A random 75 early fragments were searched again, about three times as hard and from another seed. In rev-vdW-DF2 that found a state over 0.1 eV lower (3% of a mean formation energy) in 6 of them, by at most 0.8 eV. The larger ones among them had had about 50 to 65 starts on PET-MAD, where later ones have 112."], "first_starts_that_became_something_else_on_PET-MAD": {"AlBr* + Cl*": 3, "AlCl* + Br*": 3}, "formation_energy_eV": {"reaction": "Al(solid) + HBr(g) + HCl(g) → AlBrCl* + H2(g)", "rev-vdW-DF2": -3.58, "r²SCAN+rVV10": -3.76, "optB88-vdW": -3.76, "RPBE": -3.0, "range": "0.76 eV, 22% of their mean size (0.18 eV without RPBE)", "signs": "agree"}, "in_rev-vdW-DF2": {"bonded": "Al to 4 Al and 1 Ti; Br to 1 Al; Cl to 1 Al", "bonds_to_the_slab_Å": {"Al1–Ti(s)": [2.57], "Al1–Al(s)": [2.82, 2.85, 2.85, 2.86], "Br2–Al(s)": [2.86], "Cl3–Al(s)": [2.6]}, "own_bonds_Å": {"Al1–Br2": 2.4, "Al1–Cl3": 2.26}, "bader_charge_e": -0.79, "bader_charges_e": {"Al1": 0.86, "Br2": -0.79, "Cl3": -0.86}, "work_function_eV": {"clean": 4.29, "with_it": 4.6}, "d_band_centre_of_the_bonded_atoms_when_clean_eV": 1.13, "largest_move_of_a_slab_atom_Å": 0.15, "wavenumbers_cm-1": "34 35 60 94 115 151 172 351 386", "poses_and_their_eV_above_it_on_the_structures_mesh": [["Al to 4 Al and 1 Ti; Br to 1 Al; Cl to 1 Al", 0.0], ["Al to 4 Al and 1 Ti; Br to 1 Al; Cl to 1 Al", 0.11]], "structure_Å": "Al1 0.00 0.00 1.28; Br2 1.45 -1.13 2.82; Cl3 -1.45 1.14 2.58; Ti(s) 0.01 -0.02 -1.29; Al(s) 2.12 1.38 -0.02; Al(s) -2.14 1.39 0.08; Al(s) 2.15 -1.43 0.07; Al(s) -2.10 -1.43 -0.03"}, "run_times": ["a search for a fragment's poses with the learned potential PET-MAD (87 atoms): 599 s on 16 vCPUs (Intel Xeon).", "relaxations with a learned potential, and not DFT (87 atoms): 13 s on one shared H100.", "rev-vdW-DF2 relaxation of a slab, 5 runs (84 to 87 atoms): 24 to 380 s each on 16 vCPUs (AMD EPYC, Intel Xeon).", "rev-vdW-DF2 single point on a slab, with a search for lower electronic states, 3 runs (84 to 87 atoms): 22 to 945 s each on 16 vCPUs (AMD EPYC, Intel Xeon).", "r²SCAN+rVV10 single point on a slab, with a search for lower electronic states, 2 runs (84 to 87 atoms): 85 to 371 s each on 16 vCPUs (AMD EPYC, Intel Xeon).", "optB88-vdW single point on a slab, with a search for lower electronic states, 2 runs (84 to 87 atoms): 35 to 46 s each on 16 vCPUs (AMD EPYC).", "RPBE single point on a slab, with a search for lower electronic states, 2 runs (84 to 87 atoms): 26 to 85 s each on 16 vCPUs (AMD EPYC, Intel Xeon).", "rev-vdW-DF2 force constants of an adsorbate by finite differences in the DFT code (87 atoms): 328 s on 16 vCPUs (Intel Xeon)."]}